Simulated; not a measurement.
{"formula": "V3Ir2Ga3", "space_group": "P-62m", "property": "electric field gradients and quadrupole couplings", "method": {"name": "r²SCAN", "program": "dft", "known_error": "These runs use the DFT code's usual PAW data, as the ground state did."}, "notes": ["The gradients are for atoms at rest. Vzz is the tensor's principal value of largest size. A coupling is the size of eQVzz/h, for the isotope's tabulated quadrupole moment Q (Stone, IAEA, INDC(NDS)-0833, 2021).", "Spin–orbit coupling is left out, which can move the gradients at and beside Ir. In our tests it moved some heavy elements' by next to nothing, and Bi's in Bi₂Se₃ by over half.", "The gradients are those of the magnetic state, whose order, uneven filling of the orbitals or slight distortion can give a site a gradient or an asymmetry that the structure's symmetry forbids. Where it makes a site's atoms differ, the largest is given. An NQR line leaves out the hyperfine field of that order, which would split it.", "The remaining notes are on the crystal's structure and ground state.", "r²SCAN can give a metal moments that are too large, or that the real one lacks, and can choose the wrong order."], "caution": "Some of these results are doubtful; see the notes after them.", "values": {"sites": {"V": {"Vzz_1e21_V_per_m2": 6.14, "asymmetry": 0.41, "isotope": "51V", "quadrupole_coupling_size_MHz": 7.72, "highest_NQR_line_MHz": 1.62}, "Ir": {"Vzz_1e21_V_per_m2": -11.3, "asymmetry": 0.0, "Vzz_axis": "along c (towards a neighbouring Ir)", "isotope": "191Ir", "quadrupole_coupling_size_MHz": 223, "highest_NQR_line_MHz": 112}, "Ga": {"Vzz_1e21_V_per_m2": -8.13, "asymmetry": 0.38, "isotope": "69Ga", "quadrupole_coupling_size_MHz": 33.6, "highest_NQR_line_MHz": 17.2}}}, "structure": {"cell": {"a": 7.011, "c": 2.745}, "sites": [["V", "3f", 0.3788, 0, 0], ["Ir", "2d", "1/3", "2/3", 0.5], ["Ga", "3g", 0.758, 0, 0.5]], "relaxed_in": "r²SCAN", "starting_structure": "a calculated one from the Alexandria database"}, "ground_state": {"method": "r²SCAN", "program": "dft", "energy_above_hull_meV_per_atom": 89, "magnetic_order": "antiferromagnetic"}, "notes_on_the_results": {"notes": ["By Löwdin's projections in the DFT code, Ir's d orbitals hold 7.95 electrons, and dxy + dx²−y² − (dxz + dyz)/2 − dz² is +0.06, with z along the axis of Vzz. These counts move charge from anions to cations, so they compare only between sites with like neighbours, and to about 0.03 electron. A positive imbalance makes Vzz more positive, but uneven p orbitals, which aren't counted, often outweigh it.", "The gradient at Ir is less sure than the known error says.", "At V and Ga, a coarser mesh of k-points may change the gradient by up to a quarter, or by 0.04 × 10²¹ V/m² where it is small."]}, "run_times": {"this_property": ["r²SCAN single point with electric field gradients (16 atoms, 972 k-points, spin-polarised): 7.3 min on 4 vCPUs (Intel Xeon).", "r²SCAN single point with electric field gradients on a coarser k-mesh as a check (16 atoms, 441 k-points, spin-polarised): 4.9 min on 4 vCPUs (Intel Xeon).", "r²SCAN single point (16 atoms, 441 k-points, spin-polarised): 2.2 min on 16 vCPUs (Intel Xeon).", "Together these used 85 vCPU-minutes."]}}